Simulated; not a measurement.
{"formula": "Fe2NiZnN", "space_group": "Cmmm", "property": "relaxed structure and formation energy", "method": {"name": "r²SCAN", "program": "dft", "known_error": "On magnetic metals in our tests, it missed measured formation enthalpies by 0.08 eV per atom and volumes by 2% on average. Its competing phases and elements may have used any of our builds. Put on one zero, their energies agreed within 0.13 meV per atom in nine of ten, but about one magnetic run in fifty ended in another state."}, "notes": ["A learned potential took the relaxation's first steps, and DFT finished it. No distortion of lower symmetry was looked for, except any that an order of spins or orbitals brings, so the crystal may be unstable against one.", "The hull is built from a list of measured and predicted phases of these elements, in the same method. Most of those were relaxed by a learned potential and then loosely by DFT, which in a few left the potential's cell as it was.", "In our tests the cohesive energies of 22 transition metals missed by 0.4 eV per atom on average, and a compound carries its elements' errors in proportion.", "The states at the Fermi level are averaged over about 0.1 eV.", "Our list of phases has no other structure of this formula, so none was compared.", "r²SCAN can give a metal moments that are too large, or that the real one lacks, and can choose the wrong order."], "caution": "Some of these results are doubtful; see the notes after them.", "structure": {"cell": {"a": 5.179, "b": 5.528, "c": 3.8}, "sites": [["Fe", "4e", 0.25, 0.25, 0], ["Ni", "2c", 0.5, 0, 0.5], ["Zn", "2d", 0, 0, 0.5], ["N", "2b", 0.5, 0, 0]], "relaxed_in": "r²SCAN", "before_relaxation": {"source": "a calculated one from the Alexandria database", "space_group": "P4/mmm", "cell": {"a": 3.772, "c": 3.825}, "sites": [["Fe", "2e", 0, 0.5, 0.5], ["Ni", "1a", 0, 0, 0], ["Zn", "1c", 0.5, 0.5, 0], ["N", "1b", 0, 0, 0.5]]}}, "values": {"formation_energy_eV_per_atom": -0.123, "energy_above_hull_meV_per_atom": 45, "cohesive_energy_eV_per_atom": 4.17, "band_gap_eV": 0.0, "states_at_fermi_level_per_eV_per_atom": 0.49, "unenhanced_sommerfeld_coefficient_mJ_per_K2_per_mol_of_atoms": 1.15, "density_g_per_cm3": 7.62, "volume_Å3_per_atom": 10.88, "magnetic_order": "antiferromagnetic", "kind_of_order_is_decided_in_this_method": true, "net_moment_μB_per_formula_unit": 0.0, "dimensions_of_bonding": 3, "is_polar": false, "nearest_neighbours_Å": {"Fe–N": 1.89, "Ni–N": 1.9, "Ni–Zn": 2.59}, "neighbours": {"Fe": "2 N at 1.89 Å (180° apart), 4 Fe (2 at 2.59 and 2 at 2.76 Å), 4 Ni at 2.68 Å and 4 Zn at 2.68 Å", "Ni": "2 N at 1.90 Å (180° apart), 4 Zn (2 at 2.59 and 2 at 2.76 Å) and 8 Fe at 2.68 Å", "Zn": "4 Ni (2 at 2.59 and 2 at 2.76 Å) and 8 Fe at 2.68 Å [cuboctahedron]", "N": "4 Fe at 1.89 Å and 2 Ni at 1.90 Å [NFe₄Ni₂ octahedron, angles 86 to 94°]"}, "shortest_distances_of_other_pairs_Å": {"Ni–Ni": 3.79, "Zn–Zn": 3.79}, "lowest_mixture_of_other_formulas": [{"formula": "NiZn", "space_group": "P4/mmm", "share_of_atoms": 0.4, "formation_energy_eV_per_atom": -0.254, "structure_is_from": "the Materials Project"}, {"formula": "FeN", "space_group": "F-43m", "share_of_atoms": 0.343, "formation_energy_eV_per_atom": -0.15, "structure_is_from": "the Materials Project"}, {"formula": "Fe8N", "space_group": "I4/mmm", "share_of_atoms": 0.257, "formation_energy_eV_per_atom": -0.06, "structure_is_from": "the Materials Project"}], "energy_above_that_mixture_meV_per_atom": 45}, "notes_on_the_results": {"notes": ["The crystal's relaxation began in space group P4/mmm with 5 atoms in the primitive cell, and didn't keep that symmetry.", "The formation energy is relative to ferromagnetic bcc Fe, ferromagnetic fcc Ni, hcp Zn and N₂ molecules.", "Against the structure on which the magnetic orders were first compared, the lowest one's relaxation strains the crystal by up to 3.8%."]}, "run_times": {"relaxation_and_ground_state": ["The learned potential PET-OMat, first guess at the structure, which DFT may not use (5 atoms): 10 s on 4 vCPUs (AMD EPYC).", "r²SCAN single point, 19 runs: from 6 s (5 atoms, 180 k-points, spin-polarised) to 25 s (20 atoms, 160 k-points, spin-polarised, light settings) on 4 vCPUs (AMD EPYC), summing to 3.8 min.", "r²SCAN single point, 3 runs (spin-polarised): from 10 s (20 atoms, 192 k-points, light settings) to 25 s (20 atoms, 160 k-points, light settings) on 16 vCPUs (AMD EPYC), summing to 48 s.", "r²SCAN relaxation (5 atoms, 686 k-points, spin-polarised, 5 steps): 20 s on 4 vCPUs (AMD EPYC).", "r²SCAN relaxation, 2 runs (spin-polarised): 9 s (5 atoms, 1,600 k-points, 4 steps) and 19 s (10 atoms, 7×7×7 k-mesh, 6 steps) on 16 vCPUs (AMD EPYC).", "r²SCAN single point, 3 runs (spin-polarised, light settings): from 19 s (10 atoms, 300 k-points) to 40 s (20 atoms, 160 k-points) on 4 vCPUs (AMD EPYC), summing to 78 s.", "r²SCAN single point (20 atoms, 192 k-points, spin-polarised, light settings): 22 s on 16 vCPUs (AMD EPYC).", "r²SCAN single point with band energies (10 atoms, 800 k-points, bands at 326 k-points, spin-polarised): 27 s on 16 vCPUs (AMD EPYC).", "Together these used 56 vCPU-minutes."]}}